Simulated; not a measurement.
{"formula": "CaCu3MnRu3O12", "space_group": "R-3", "property": "orbital make-up of the electronic states", "method": {"name": "r²SCAN+U (U = 3 eV on Cu and 1.7 eV on Mn), with Löwdin's projections of the states", "program": "our DFT code", "known_error": "In our tests on eleven compounds of Cr to Ni, VASP's U, which acts on other orbitals than our DFT code's, gave the d states 1 to 9 points more of the valence edge, in one made the lowest empty state another band's, and moved the d states' centre up by up to 0.4 eV and the anion's p down by up to 0.6 in the five where those were compared, while another choice of orbitals often changes a share by 10 to 60% of itself."}, "notes": ["Our DFT code projects the states on free atoms' orbitals, made orthogonal by Löwdin's method, and our own script averages over energy, so counts and shares are approximate.", "A shell's centre is the mean energy of the middle 80% of its filled states, over all its element's atoms, and its marks are the means around their 10% and 90% points. Its count includes its share of the bonds, so a formally empty shell has one too.", "What a shell has below the lowest energy that is counted, as in the 2s bands of N, O and F, is left out, so its count can be short.", "Energies are from the Fermi level, and states are counted down to −12 eV. A shell may have gaps between its marks, so its centre is a mean and needn't be a level. Weight in a distant band can pull a mark far out, and the centre too.", "The U lowers the filled states of the shell that it acts on and raises the empty ones, so these figures depend on its size.", "Densities of states are of both spins, and are converged to about 5%, except beside narrow peaks and in dips. Those at the Fermi level are averaged over about 0.1 eV, so beside a steep edge they take in its tail.", "The rest of the states lies in shells that aren't named, such as most elements' outer s, or in no orbital, as between the atoms. Most metals' empty p shells aren't projected on, so their neighbours' counts and shares take in part of that weight.", "The empty d shell of Ca is projected on for the shares, and not for the counts.", "The d shell of Ca is wide enough to take in part of the neighbours' states, so its weight at the Fermi level can be too high.", "The remaining notes are on the crystal's structure and ground state.", "r²SCAN+U can choose the wrong magnetic order, or give one to a crystal that really has none."], "caution": "The crystal's structure or ground state is in some doubt; see the notes after the results.", "values": {"filled_shells": {"Cu 3d": {"electrons_per_atom": 9.2, "centre_eV": -4.54, "lower_mark_eV": -6.8, "upper_mark_eV": -2.8}, "Mn 3d": {"electrons_per_atom": 4.9, "centre_eV": -4.16, "lower_mark_eV": -6.8, "upper_mark_eV": -1.2}, "Ru 4d": {"electrons_per_atom": 5.8, "centre_eV": -4.28, "lower_mark_eV": -7.7, "upper_mark_eV": -0.8}, "O 2p": {"electrons_per_atom": 5.0, "centre_eV": -4.68, "lower_mark_eV": -7.4, "upper_mark_eV": -1.9}}, "states_at_the_fermi_level_per_eV_per_atom": 0.33, "mean_states_per_eV_per_atom_in_ranges_from_the_fermi_level": {"−1.5 to 0 eV": 0.32, "−0.3 to 0 eV": 0.23, "0 to 0.3 eV": 0.34, "0 to 1.5 eV": 0.37}, "shares_at_the_fermi_level_percent": {"Ru 4d": 54, "O 2p": 33, "Mn 3d": 7, "Cu 3d": 2, "Ca 3d": 1, "the rest": 4}, "states_at_the_fermi_level_per_eV_per_atom_of_its_element": {"Ca 3d": 0.037, "Cu 3d": 0.041, "Mn 3d": 0.46, "Ru 4d": 1.16, "O 2p": 0.18}}, "structure": {"cell": {"a": 10.486, "c": 6.442}, "sites": [["Ca", "3a", 0, 0, 0], ["Cu", "9e", 0.5, 0, 0], ["Mn", "3b", 0, 0, 0.5], ["Ru", "9d", 0.5, 0, 0.5], ["O", "18f", 0.0165, 0.1643, 0.6818], ["O", "18f", 0.0442, 0.2611, 0.0874]], "relaxed_in": "r²SCAN+U (U = 3 eV on Cu and 1.7 eV on Mn)", "starting_structure": "a calculated one from the Materials Project"}, "ground_state": {"method": "r²SCAN+U", "program": "our DFT code", "energy_above_hull_meV_per_atom": 17, "magnetic_order": "ferrimagnetic", "kind_of_order_is_decided_in_this_method": false}, "notes_on_the_results": {"notes": ["Within 1.5 eV of the Fermi level the density of states, per eV and atom and averaged over about 0.1 eV, is highest (0.80) at +0.95 eV. It stays above half of that from +0.73 to +1.18 eV. Unaveraged, it is under 0.002, as in a gap or a very light band, from about +1.22 to +1.52 eV.", "The remaining notes are on the crystal's structure and ground state.", "The electrons with a U may settle in several states, and this is the lowest that a search found in this cell.", "The crystal comes out as a metal with its U, which suits insulators: a U favours moments, and an order of charges or orbitals that would open a gap can be missed.", "The ground state leaves out spin–orbit coupling, which is strong on Ru, and can change or remove the moments, and with them the order and any gap."]}, "run_times": {"this_property": ["Our DFT code, r²SCAN+U single point with density of states, 2 runs (20 atoms, 7×7×7 k-mesh, 13×13×13 k-mesh for the density of states, spin-polarised): 4.1 min each on 16 vCPUs (Intel Xeon).", "Of these, the runs added for the analysis of the shells (methods run: r²SCAN+U) used 66 vCPU-minutes.", "Of these, the runs added for the analysis of the Fermi level (methods run: r²SCAN+U) used 66 vCPU-minutes.", "A calculation may also rest on runs that weren't added for it."]}}